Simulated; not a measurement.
{"formula": "Ba4Ga2O7", "space_group": "P2_1/c", "property": "lattice thermal conductivity", "of": {"temperature_K": 300}, "method": {"name": "the phonons' Boltzmann equation with three-phonon, four-phonon and isotope scattering, and wave-like tunnelling between branches, on forces from r²SCAN", "program": "The DFT code, phono3py 4.13 and FourPhonon 1.3, with our own scripts for the force constants", "known_error": "In our tests near 300 K, some in PBEsol, crystals that were too anharmonic for this method or had imaginary modes came out at 0.3 to 4 times the measured value."}, "notes": ["An element's sites are numbered in the order in which the structure lists them.", "Wavevectors q are in the reciprocal axes of the conventional cell.", "The remaining notes are on the crystal's structure and ground state.", "The gap in r²SCAN is typically 20 to 30% too narrow, by our tests."], "caution": "Some of these results are doubtful; see the notes after them.", "values": {"conductivity_W_per_m_K": null}, "structure": {"cell": {"a": 17.72, "b": 10.683, "c": 7.293, "beta": 98.77}, "sites": [["Ba", "4e", 0.0773, 0.0841, 0.6754], ["Ba", "4e", 0.0964, 0.7144, 0.5066], ["Ba", "4e", 0.2452, 0.2142, 0.9566], ["Ba", "4e", 0.2503, 0.5452, 0.7945], ["Ba", "4e", 0.4043, 0.7365, 0.5486], ["Ba", "4e", 0.4194, 0.1044, 0.6696], ["Ga", "4e", 0.0661, 0.0737, 0.2036], ["Ga", "4e", 0.2652, 0.5599, 0.299], ["Ga", "4e", 0.4106, 0.071, 0.187], ["O", "2a", 0, 0, 0], ["O", "4e", 0.0064, 0.6559, 0.1816], ["O", "4e", 0.1001, 0.5682, 0.8381], ["O", "4e", 0.1418, 0.1848, 0.1793], ["O", "4e", 0.1827, 0.5344, 0.4186], ["O", "4e", 0.2609, 0.0613, 0.6176], ["O", "4e", 0.2842, 0.7196, 0.2319], ["O", "4e", 0.3445, 0.1773, 0.2837], ["O", "4e", 0.3524, 0.0023, 0.9682], ["O", "4e", 0.4254, 0.5638, 0.8481], ["O", "4e", 0.4946, 0.1603, 0.1497]], "relaxed_in": "r²SCAN", "starting_structure": "a measured one from the Crystallography Open Database"}, "ground_state": {"method": "r²SCAN", "program": "dft", "energy_above_hull_meV_per_atom": 0, "magnetic_order": "none"}, "notes_on_the_results": {"notes": ["The conductivity isn't settled, since at 300 K the calculated widths of its phonons are on average 10.5% of their frequencies, and we trust this perturbation theory only up to 8%. The fitted force constants give no imaginary phonon.", "The solution itself came to 0.60 W/(m K), as a mean over directions. That and the figures below may be far off, and count as no values. In our tests, crystals that were too anharmonic mostly came out at 0.4 to 0.9 times their measured conductivities, but CuI at 4 times. The force constants were fitted to the forces in 70 randomly displaced supercells, with Born charges found by perturbation theory with r²SCAN.", "By direction, the solution came to 0.59 W/(m K) along a, 0.56 along b and 0.65 along c.", "The heat capacity is 2.02 MJ/(m³ K). In displacements as large as classical thermal motion's, the cubic forces are 19% of the harmonic ones. The strongest bonds set that figure, which says little of a loosely held atom. Over all the modes, most of which carry little heat, the phonons' widths are on average 10.5% of their frequencies. Four-phonon collisions make 27% of the scattering of those that carry the heat.", "Half of the heat is carried by phonons below 64 cm⁻¹, and nine tenths below 368, in a spectrum that reaches 696 and whose widest gap runs from 399 to 552. Half is carried by free paths of over 0.52 nm, in modes that hold 4.3% of the heat capacity. Half is carried by phonons that are faster than 1.00 km/s, and half by those that live longer than 0.63 ps. These medians follow whichever modes still carry the heat, so more scattering can raise them.", "By frequency, in steps of 100 cm⁻¹ from zero, the shares of the heat are 60, 14, 6, 14, 0 and 2%, with 5% above 600. By branch, counted from the lowest at each wavevector, the first 6 carry 7, 3, 3, 4, 6 and 8%, and the other 228 together 68%.", "These are the 8 modes with the largest shares of the heat on this mesh of 45 wavevectors, each with its number of equivalent wavevectors, its frequency, speed and lifetime, and their joint share: branch 6 at q = (0, 0, 1/5), ×2, 37 cm⁻¹, 3.1 km/s, 1.9 ps, 4.6%; branch 1 at q = (1/3, 0, 0), ×2, 14 cm⁻¹, 2.4 km/s, 5.2 ps, 4.4%; branch 7 at q = (1/3, 0, 1/5), ×2, 35 cm⁻¹, 2.0 km/s, 3.4 ps, 2.0%; branch 1 at q = (1/3, 0, −1/5), ×2, 18 cm⁻¹, 1.6 km/s, 3.3 ps, 1.9%; branch 3 at q = (1/3, 0, 1/5), ×2, 25 cm⁻¹, 2.2 km/s, 2.1 ps, 1.9%; branch 5 at q = (1/3, 1/3, 1/5), ×4, 35 cm⁻¹, 1.7 km/s, 1.6 ps, 1.6%; branch 2 at q = (1/3, 0, 0), ×2, 16 cm⁻¹, 2.4 km/s, 1.7 ps, 1.6%; branch 7 at q = (1/3, 1/3, 1/5), ×4, 38 cm⁻¹, 1.4 km/s, 2.1 ps, 1.5%. The modes nearest Γ also stand for the longer waves that the mesh misses, so their shares, and those of the lowest frequencies, depend on the mesh. The four-phonon rates are sampled at random, so the lifetime and share of a mode that is scattered mostly that way can be far off.", "It would be 13% higher without four-phonon scattering, the same with one isotope of each element, and the same by relaxation times, which treat every collision as resisting the flow. Tunnelling between modes gives 82% of it, or 0.49 W/(m K), which is left out of the shares of the heat above. In grains of 100 nm, whose walls scatter every phonon, it is 0.60 W/(m K), or 100% as much. That includes 0.49 W/(m K) of tunnelling, which was calculated again with the walls' scattering added to the modes' widths. Of the heat in those grains, tunnelling aside, half is carried below 67 cm⁻¹ and nine tenths below 369, and the lowest three branches carry 12%. With tunnelling, the conductivity within such a grain is 0.58 W/(m K) along a, 0.56 along b and 0.65 along c. Tunnelling isn't calculated again for the mean values without four-phonon scattering and with one isotope of each element, but is held at 0.49 W/(m K).", "By the fitted force constants, the lowest optical mode at Γ is 17 cm⁻¹, with 85% of its kinetic energy on Ba (77% on Ba1); and the lowest mode of the waves that double the cell, at q = (1/2, 0, 0), is 18 cm⁻¹, with 86% of its kinetic energy on Ba (81% on Ba1). Under 40 cm⁻¹ the fit can be off by tens of cm⁻¹, and can hide a weak instability. A mode can be low because its atoms are heavy, so these shares needn't show which atom is held most loosely.", "At 300 K its phonons are strongly damped. Heat then also shifts their frequencies, which is left out, and can change the value by a third or more.", "A separate calculation of its harmonic spectrum, by frozen waves, found no imaginary mode at its own wavevectors."]}, "run_times": {"this_property": ["Drawing of randomly displaced supercells: 18 s on 4 vCPUs (Intel Xeon).", "r²SCAN single point, 24 runs: from 62 s to 8.7 min (both of those: 234 atoms, 1 k-point) on 4 vCPUs, summing to 74 min.", "r²SCAN single point, 43 runs: from 27 s (234 atoms, 1 k-point) to 2.7 min (390 atoms, 2 k-points) on 16 vCPUs, summing to 59 min.", "r²SCAN single point, 7 runs: from 4 s (312 atoms, 1 k-point) to 6 s (390 atoms, 2 k-points) on one H100 GPU, summing to 29 s.", "r²SCAN DFPT permittivity and Born charges with their ground state (78 atoms, 12 k-points, further k-points of its own for the field's response): 2.6 min on 16 vCPUs (Intel Xeon).", "phono3py and FourPhonon, phonon Boltzmann transport with three-phonon scattering and randomly sampled four-phonon processes, after a fit of force constants to given forces (78 atoms, 45 three-phonon q-points): 63 min on 16 vCPUs (Intel Xeon).", "Together these used 38 vCPU-hours and 29 s of an H100."]}}